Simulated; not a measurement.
{"formula": "Sc2PtAl", "space_group": "Pmm2", "property": "orbital make-up of the electronic states", "method": {"name": "r²SCAN, with Löwdin's projections of the states", "program": "our DFT code", "known_error": "In our tests on 61 crystals, our DFT code and VASP agreed within 0.05 eV on a centre and 1 point on a share nine times in ten, but another choice of orbitals often changes a share by 10 to 60% of itself, and typically moves a centre by 0.1 eV, or by 0.3 for an early metal's d and 0.7 for a metal's p."}, "notes": ["Our DFT code projects the states on free atoms' orbitals, made orthogonal by Löwdin's method, and our own script averages over energy, so counts and shares are approximate.", "A shell's centre is the mean energy of the middle 80% of its filled states, over all its element's atoms, and its marks are the means around their 10% and 90% points. Its count includes its share of the bonds, so a formally empty shell has one too.", "Energies are from the Fermi level, and states are counted down to −12 eV, or −17 for Sc 3d and Al 3p. A shell may have gaps between its marks, so its centre is a mean and needn't be a level. Weight in a distant band can pull a mark far out, and the centre too.", "Densities of states are of both spins, and are converged to about 5%, except beside narrow peaks and in dips. Those at the Fermi level are averaged over about 0.1 eV, so beside a steep edge they take in its tail.", "The rest of the states lies in shells that aren't named, such as most elements' outer s, or in no orbital, as between the atoms. Most metals' empty p shells aren't projected on, so their neighbours' counts and shares take in part of that weight.", "The d shell of Sc is wide enough to take in part of the neighbours' states, so its weight in the filled states and at the Fermi level can be too high.", "These states are calculated without spin–orbit coupling, which would split Pt 5d."], "values": {"filled_shells": {"Sc 3d": {"electrons_per_atom": 1.9, "centre_eV": -2.3, "lower_mark_eV": -4.9, "upper_mark_eV": -0.4}, "Pt 5d": {"electrons_per_atom": 8.9, "centre_eV": -3.75, "lower_mark_eV": -4.6, "upper_mark_eV": -2.4}, "Al 3p": {"electrons_per_atom": 2.6, "centre_eV": -2.66, "lower_mark_eV": -5.5, "upper_mark_eV": -0.7}}, "states_at_the_fermi_level_per_eV_per_atom": 0.36, "mean_states_per_eV_per_atom_in_ranges_from_the_fermi_level": {"−1.5 to 0 eV": 0.55, "−0.3 to 0 eV": 0.33, "0 to 0.3 eV": 0.44, "0 to 1.5 eV": 0.97}, "shares_at_the_fermi_level_percent": {"Sc 3d": 54, "Al 3p": 16, "Pt 5d": 14, "the rest": 16}, "states_at_the_fermi_level_per_eV_per_atom_of_its_element": {"Sc 3d": 0.39, "Pt 5d": 0.2, "Al 3p": 0.23}}, "structure": {"cell": {"a": 3.315, "b": 4.601, "c": 4.839}, "sites": [["Sc", "1a", 0, 0, 0], ["Sc", "1b", 0, 0.5, 0.4313], ["Pt", "1c", 0.5, 0, 0.5453], ["Al", "1d", 0.5, 0.5, 0.906]], "relaxed_in": "r²SCAN", "starting_structure": "a calculated one from the Alexandria database"}, "ground_state": {"method": "r²SCAN", "program": "our DFT code", "energy_above_hull_meV_per_atom": 75, "magnetic_order": "none"}, "notes_on_the_results": {"notes": ["Within 1.5 eV of the Fermi level the density of states, per eV and atom and averaged over about 0.1 eV, is highest (1.48) at +1.35 eV. Within 1.5 eV of the Fermi level it is lowest (0.33) at −0.15 eV."]}, "run_times": {"this_property": ["Our DFT code, r²SCAN single point with density of states (4 atoms, 704 k-points, 3,920-point k-mesh for the density of states): 67 s on 4 vCPUs (Intel Xeon)."]}}